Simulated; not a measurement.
{"formula": "CsPb2VI8", "space_group": "P-1", "property": "relaxed structure and formation energy", "method": {"name": "r²SCAN+U+rVV10 (U = 1 eV on V)", "program": "dft", "known_error": "On oxides and halides with a U in our tests, it missed measured formation enthalpies by 0.03 eV per atom and volumes by 2% on average. Its competing phases and elements may have used any of our builds. Put on one zero, their energies agreed within 0.13 meV per atom in nine of ten, but about one magnetic run in fifty ended in another state."}, "notes": ["The values with spin–orbit coupling rest on a further run, with no atom moved and the spins started along c. All the others leave it out. In our tests on four compounds of Pb, formation energies lay 0.12 eV per atom below measured enthalpies on average without the coupling, and 0.03 below with it.", "The hull is built from a list of measured and predicted phases of these elements, in the same method. Most of those were relaxed by a learned potential and then loosely by DFT, which in a few left the potential's cell as it was.", "The energies of the metals with a U, and of O₂, F₂ and Cl₂, each have a shift that is fitted to measured formation enthalpies.", "A label such as I1 counts that element's sites, in the structure's order.", "The formation energy is relative to bcc Cs, fcc Pb, V's fitted energy and solid I₂.", "Our list of phases has no other structure of this formula, so none was compared.", "Its gap is called direct or indirect in the zone of the magnetic cell, which is twice as large as the crystal's primitive cell and folds its bands.", "In our tests on five chlorides and bromides, the gap in r²SCAN with a U was up to 1.5 eV too narrow.", "With spin–orbit coupling a gap in r²SCAN+U+rVV10 is usually too narrow, so it needn't be nearer the real one than the gap without.", "r²SCAN+U+rVV10 can choose the wrong magnetic order, or give one to a crystal that really has none."], "caution": "Some of these results are doubtful; see the notes after them.", "structure": {"cell": {"a": 7.817, "b": 7.445, "c": 8.92, "alpha": 72.92, "beta": 90.58, "gamma": 91.98}, "sites": [["Cs", "1a", 0, 0, 0], ["Pb", "2i", 0.4433, 0.4967, 0.2624], ["V", "1g", 0, 0.5, 0.5], ["I", "2i", 0.0436, 0.4154, 0.2198], ["I", "2i", 0.2515, 0.2452, 0.6295], ["I", "2i", 0.2489, 0.7896, 0.4116], ["I", "2i", 0.4495, 0.7806, 0.9337]], "relaxed_in": "r²SCAN+U+rVV10 (U = 1 eV on V)", "before_relaxation": {"source": "a calculated one from the Alexandria database", "space_group": "P-1", "cell": {"a": 7.879, "b": 8.663, "c": 9.305, "alpha": 68.2, "beta": 85.2, "gamma": 82}, "sites": [["Cs", "1a", 0, 0, 0], ["Pb", "2i", 0.4319, 0.4558, 0.2585], ["V", "1g", 0, 0.5, 0.5], ["I", "2i", 0.0387, 0.5143, 0.1947], ["I", "2i", 0.2339, 0.2164, 0.583], ["I", "2i", 0.265, 0.7034, 0.444], ["I", "2i", 0.4992, 0.7707, 0.953]]}}, "values": {"formation_energy_eV_per_atom": -0.842, "energy_above_hull_meV_per_atom": 34, "band_gap_eV": 0.95, "gap_is_direct": false, "least_direct_gap_eV": 1.02, "density_g_per_cm3": 5.4, "volume_Å3_per_atom": 41.33, "magnetic_order": "antiferromagnetic", "kind_of_order_is_decided_in_this_method": false, "net_moment_μB_per_formula_unit": 0.0, "formation_energy_with_spin_orbit_eV_per_atom": -0.792, "band_gap_with_spin_orbit_eV": 0.84, "dimensions_of_bonding": 3, "is_polar": false, "nearest_neighbours_Å": {"V–I": 2.78, "Pb–I": 3.07, "Cs–I": 3.8}, "neighbours": {"Cs": "12 I at 3.80 to 4.64 Å", "Pb": "6 I at 3.07 to 3.58 Å [1 more I at 3.92 Å]", "V": "6 I (4 at 2.78 and 2 at 2.79 Å) [VI₆ octahedron]", "I1": "1 V at 2.78 Å, 1 Pb at 3.20 Å (V–I–Pb 86°) and 2 Cs at 4.12 and 4.24 Å", "I2": "1 V at 2.78 Å, 2 Pb at 3.32 and 3.58 Å and 1 Cs at 3.80 Å", "I3": "1 V at 2.79 Å, 1 Pb at 3.29 Å (V–I–Pb 84°) and 1 Cs at 4.05 Å", "I4": "2 Pb at 3.07 and 3.21 Å (99° apart) and 2 Cs at 4.05 and 4.64 Å"}, "lowest_mixture_of_other_formulas": [{"formula": "PbI2", "space_group": "P6_3mc", "share_of_atoms": 0.333, "formation_energy_eV_per_atom": -0.732, "structure_is_from": "the Materials Project"}, {"formula": "CsPbI3", "space_group": "Pnma", "share_of_atoms": 0.278, "formation_energy_eV_per_atom": -1.196, "structure_is_from": "the Materials Project"}, {"formula": "VI2", "space_group": "P-3m1", "share_of_atoms": 0.25, "formation_energy_eV_per_atom": -0.774, "structure_is_from": "the Materials Project"}, {"formula": "CsI4", "space_group": "P2_1/c", "share_of_atoms": 0.139, "formation_energy_eV_per_atom": -0.77, "structure_is_from": "the Materials Project"}], "energy_above_that_mixture_meV_per_atom": 34}, "notes_on_the_results": {"notes": ["DFT reaches this structure both by itself and after a learned potential has taken the relaxation's first steps. No distortion of lower symmetry was looked for, except any that an order of spins or orbitals brings, so the crystal may be unstable against one.", "The crystal's relaxation moved far from the starting structure.", "Through its 6 I, Pb shares a face with 1 V, edges with 2 Pb, and a corner with 1 V. Through its 6 I, V shares faces with 2 Pb, and corners with 2 Pb. That count leaves out Cs.", "The magnetic order is undecided, since the lowest states are too close to rank with confidence.", "Occupations of the d shells' natural orbitals, out of 1 for each spin, with U = 1 eV on V: V, majority 0.99 × 2, 0.38, 0.36, 0.14 and minority 0.25 × 2, 0.08, 0.05 × 2.", "The electrons with a U may settle in several states, and this is the lowest that a search found in this cell.", "Its band edges weren't searched for again with spin–orbit coupling, so its gap with that may be too wide."]}, "run_times": {"relaxation_and_ground_state": ["The learned potential PET-OMat, first guess at the structure, which DFT may not use (12 atoms): 10 s on 4 vCPUs (AMD EPYC).", "r²SCAN+U+rVV10 single point, 26 runs (spin-polarised): from 14 s (12 atoms, 3×3×3 k-mesh) to 2.1 min (24 atoms, 18 k-points, light settings) on 16 vCPUs, summing to 24 min.", "r²SCAN+U+rVV10 single point (12 atoms, 24 k-points, light settings): 28 s on 4 vCPUs (Intel Xeon).", "r²SCAN+U+rVV10 search for the lowest filling of the orbitals, 2 runs (12 atoms, 8 k-points, spin-polarised, light settings): 12 to 13 min each on 4 vCPUs (Intel Xeon).", "r²SCAN+U+rVV10 search for the lowest filling of the orbitals (24 atoms, 4 k-points, spin-polarised, light settings): 1.9 min on 16 vCPUs (AMD EPYC).", "r²SCAN+U+rVV10 relaxation, 7 runs (spin-polarised): from 35 s (12 atoms, 3×3×3 k-mesh, 2 steps) to 5.1 min (24 atoms, 24 k-points, 10 steps) on 16 vCPUs (Intel Xeon), summing to 15 min.", "r²SCAN+U+rVV10 relaxation, 2 runs (24 atoms, spin-polarised): 11 min (45 k-points, 2 steps) and 11 min (24 k-points, 3 steps) on 32 vCPUs (Intel Xeon).", "r²SCAN+U+rVV10 single point (24 atoms, 45 k-points, spin-polarised): 7.5 min on 32 vCPUs (Intel Xeon).", "r²SCAN+U+rVV10 single point with band energies, 5 runs (24 atoms, spin-polarised): from 25 s (18 k-points, bands at 15 k-points) to 7.2 min (45 k-points, bands at 120 k-points) on 16 vCPUs, summing to 13 min.", "r²SCAN+U+rVV10+SOC single point with band energies (24 atoms, 18 k-points, bands at 15 k-points): 4.3 min on 16 vCPUs (Intel Xeon).", "Together these used 33 vCPU-hours."]}}